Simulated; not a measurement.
{"formula": "TaON", "space_group": "I4_1md", "property": "electronic permittivity and Born charges", "method": {"name": "HSE06 perturbation theory, with the ions held, on the structure from r²SCAN", "program": "dft", "known_error": "In our tests of HSE06 on 19 crystals without moments, the electronic permittivity was typically 2% from the measured one, and at worst 35% too low."}, "notes": ["The indices and the reflectance, at normal incidence, hold well below the gap and above the vibrations, and the polarisability is by Clausius and Mossotti's relation. A single permittivity is a mean over directions, and the single index and the reflectance follow from the mean electronic permittivity. The principal indices are listed lowest first, and the birefringence is their spread.", "Tensors have x along a and y in the plane of a and b, and a Born tensor is that of the atom at its site's listed position, with a row for each direction of the field.", "The structure's stability wasn't tested in HSE06.", "The values leave out spin–orbit coupling.", "The remaining notes are on the crystal's structure and ground state.", "The gap in r²SCAN is typically 20 to 30% too narrow, by our tests."], "structure": {"cell": {"a": 3.907, "c": 10.279}, "sites": [["Ta", "4a", 0, 0, 0], ["O", "4a", 0, 0, 0.2279], ["N", "4a", 0, 0, 0.8112]], "relaxed_in": "r²SCAN", "starting_structure": "a calculated one from the Alexandria database"}, "values": {"electronic_permittivity": 6.12, "refractive_index": 2.47, "principal_refractive_indices": [2.465, 2.48, 2.48], "birefringence": 0.015, "reflectance_below_the_gap": 0.18, "electronic_polarisability_Å3_per_formula_unit": 5.91, "electronic_permittivity_tensor": [[6.15, 0, 0], [0, 6.15, 0], [0, 0, 6.08]], "born_charges_e": [{"site": "Ta", "mean": 6.8, "tensor": [[7.41, 0, 0], [0, 6.67, 0], [0, 0, 6.33]]}, {"site": "O", "mean": -3.27, "tensor": [[-1.33, 0, 0], [0, -6.02, 0], [0, 0, -2.45]]}, {"site": "N", "mean": -3.54, "tensor": [[-5.56, 0, 0], [0, -1.17, 0], [0, 0, -3.88]]}]}, "ground_state": {"method": "r²SCAN", "program": "dft", "energy_above_hull_meV_per_atom": 74, "magnetic_order": "none"}, "notes_on_the_results": {"notes": ["The remaining notes are on the crystal's structure and ground state.", "The crystal lies 74 meV per atom above another structure of this formula, a measured one (COD 1525454) in space group P2_1/c."]}, "run_times": {"this_property": ["HSE06 single point (6 atoms, 75 k-points): 11 s on 16 vCPUs (Intel Xeon).", "HSE06 DFPT permittivity and Born charges with their ground state (6 atoms, 75 k-points, further k-points of its own for the field's response): 21 s on 16 vCPUs (Intel Xeon).", "Together these used 8.5 vCPU-minutes."]}}